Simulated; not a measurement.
{"formula": "Cs3Ca4F12", "space_group": "Im-3m", "property": "band gap", "method": {"name": "HSE06, without phonons or spin–orbit coupling", "program": "dft", "known_error": "In our tests HSE06 and r²SCAN disagreed on which magnets are half-metals, as on Co₂MnSi and Co₂FeSi, and we have no test of one spin's gap against measurement."}, "notes": ["HSE06 exaggerates a metal's splitting of the spins, and can make a half-metal of one that really has no such gap, or no moments.", "The calculation keeps the crystal's symmetry, so it could miss a gap that needs orbitals or charges to order, or atoms to pair.", "The remaining notes are on the crystal's structure and ground state.", "r²SCAN can give a metal moments that are too large, or that the real one lacks, and can choose the wrong order."], "caution": "The crystal's structure or ground state is in some doubt; see the notes after the results.", "structure": {"cell": {"a": 9.037}, "sites": [["Cs", "6b", 0, 0.5, 0.5], ["Ca", "8c", 0.25, 0.25, 0.25], ["F", "24h", 0, 0.258, 0.258]], "relaxed_in": "r²SCAN", "starting_structure": "a calculated one from the Alexandria database"}, "values": {"band_gap_eV": 0.0, "gap_of_one_spin_eV": 9.33}, "ground_state": {"method": "r²SCAN", "program": "dft", "energy_above_hull_meV_per_atom": 80, "band_gap_eV": 0.0, "magnetic_order": "ferromagnetic", "kind_of_order_is_decided_in_this_method": false}, "notes_on_the_results": {"notes": ["It is a half-metal in HSE06: the majority spin has a gap of 9.33 eV, with the Fermi level about 0.4 eV above the gap's lower edge.", "In r²SCAN it is a half-metal too.", "The remaining notes are on the crystal's structure and ground state.", "The magnetic order is undecided, since a rougher run with opposed spins, which are slight within the atomic spheres, ended near or below parallel spins and wasn't followed up.", "The crystal's carriers and moments are those of holes in its anions' p bands. A functional without exact exchange spreads such holes too far, and so can a hybrid on the same symmetric structure. A real crystal would probably trap them, on single anions or in bonds between two, and not be a magnetic metal."]}, "run_times": {"this_property": ["HSE06 single point with band energies (19 atoms, 4×4×4 k-mesh, bands at 1 k-point, spin-polarised): 44 s on 16 vCPUs (Intel Xeon)."]}}